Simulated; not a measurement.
{"formula": "NaGaSn2Cl6", "space_group": "R3", "property": "relaxed structure and formation energy", "method": {"name": "r²SCAN+rVV10", "program": "dft"}, "notes": ["A learned potential took the relaxation's first steps, and DFT finished it. No distortion of lower symmetry was looked for, except any that an order of spins or orbitals brings, so the crystal may be unstable against one.", "The values with spin–orbit coupling rest on a further run, with no atom moved. All the others leave it out.", "The hull is built from a list of measured and predicted phases of these elements, in the same method. Most of those were relaxed by a learned potential and then loosely by DFT, which in a few left the potential's cell as it was.", "A label such as Sn1 counts that element's sites, in the structure's order.", "The formation energy is relative to bcc Na, α-Ga, grey Sn and Cl₂ molecules.", "Our list of phases has no other structure of this formula, so none was compared.", "The gap of a halide in r²SCAN+rVV10 is typically 25 to 35% too narrow, by our tests."], "caution": "Some of these results are doubtful; see the notes after them.", "structure": {"cell": {"a": 7.69, "c": 16.56}, "sites": [["Na", "3a", 0, 0, 0], ["Ga", "3a", 0, 0, 0.4807], ["Sn", "3a", 0, 0, 0.2224], ["Sn", "3a", 0, 0, 0.7089], ["Cl", "9b", 0.0375, 0.2849, 0.609], ["Cl", "9b", 0.0802, 0.6809, 0.7892]], "relaxed_in": "r²SCAN+rVV10", "before_relaxation": {"source": "a calculated one from the Alexandria database", "space_group": "R3", "cell": {"a": 7.564, "c": 19.308}, "sites": [["Na", "3a", 0, 0, 0], ["Ga", "3a", 0, 0, 0.4952], ["Sn", "3a", 0, 0, 0.1941], ["Sn", "3a", 0, 0, 0.6918], ["Cl", "9b", 0.023, 0.2928, 0.6079], ["Cl", "9b", 0.0672, 0.6807, 0.7755]]}}, "values": {"formation_energy_eV_per_atom": -1.273, "energy_above_hull_meV_per_atom": 107, "cohesive_energy_eV_per_atom": 3.17, "band_gap_eV": 3.42, "gap_is_direct": false, "least_direct_gap_eV": 3.61, "density_g_per_cm3": 3.19, "volume_Å3_per_atom": 28.27, "magnetic_order": "none", "formation_energy_with_spin_orbit_eV_per_atom": -1.266, "band_gap_with_spin_orbit_eV": 3.35, "least_direct_gap_with_spin_orbit_eV": 3.57, "dimensions_of_bonding": 3, "is_polar": true, "nearest_neighbours_Å": {"Sn–Cl": 2.6, "Na–Cl": 2.83, "Ga–Cl": 2.96}, "neighbours": {"Na": "6 Cl (3 at 2.83 and 3 at 2.85 Å)", "Ga": "6 Cl (3 at 2.96 and 3 at 2.99 Å)", "Sn1": "6 Cl (3 at 2.60 and 3 at 3.18 Å) [SnCl₃ trigonal pyramid]", "Sn2": "6 Cl (3 at 2.64 and 3 at 3.11 Å)", "Cl1": "2 Sn at 2.64 and 3.18 Å, 1 Na at 2.83 Å and 1 Ga at 2.96 Å", "Cl2": "2 Sn at 2.60 and 3.11 Å, 1 Na at 2.85 Å and 1 Ga at 2.99 Å"}, "shortest_distances_of_other_pairs_Å": {"Na–Sn": 3.68, "Ga–Sn": 3.78}, "lowest_mixture_of_other_formulas": [{"formula": "NaGaCl4", "space_group": "P2_12_12_1", "share_of_atoms": 0.6, "formation_energy_eV_per_atom": -1.69, "structure_is_from": "the Materials Project"}, {"formula": "SnCl2", "space_group": "Pnma", "share_of_atoms": 0.3, "formation_energy_eV_per_atom": -1.218, "structure_is_from": "the Materials Project"}, {"formula": "Sn", "share_of_atoms": 0.1}], "energy_above_that_mixture_meV_per_atom": 107}, "notes_on_the_results": {"notes": ["The crystal's relaxation moved far from the starting structure.", "Through its 6 Cl, Na shares a face with 1 Sn, edges with 3 Sn, and corners with 6 Ga and 3 Sn. Through its 6 Cl, Ga shares a face with 1 Sn, edges with 3 Sn, and corners with 6 Na and 3 Sn. Through its 6 Cl, Sn1 shares a face with 1 Na, edges with 3 Ga, and corners with 3 Na and 6 Sn (Sn–Cl–Sn 123 to 139°). Through its 6 Cl, Sn2 shares a face with 1 Ga, edges with 3 Na, and corners with 3 Ga and 6 Sn (Sn–Cl–Sn 123 to 139°).", "No moments survive from a start with parallel spins.", "The band gap is indirect, from Γ to a point near k = (0.18, 0.44, 0.74). The least direct gap lies at the zone-boundary point k = (0, 0.5, 1). Here k is in the reciprocal axes of the conventional cell."], "on_the_method": {"known_error": "On compounds with a large volume per atom in our tests, it missed measured formation enthalpies by 0.06 eV per atom and volumes by 1.7% on average. Its competing phases and elements may have used any of our builds. Put on one zero, their energies agreed within 0.13 meV per atom in nine of ten, but about one magnetic run in fifty ended in another state."}}, "run_times": {"relaxation_and_ground_state": ["The learned potential PET-MAD, first guess at the structure, which DFT may not use (10 atoms): 13 s on 4 vCPUs (Intel Xeon).", "r²SCAN+rVV10 single point, 2 runs (10 atoms, 3×3×3 k-mesh): 8 s and 15 s (spin-polarised) on 4 vCPUs (Intel Xeon).", "r²SCAN+rVV10 relaxation (10 atoms, 3×3×3 k-mesh, 10 steps): 29 s on 4 vCPUs (Intel Xeon).", "r²SCAN+rVV10 relaxation, 2 runs (10 atoms, 2 steps): 5 s (50 k-points) and 9 s (162 k-points) on 16 vCPUs (Intel Xeon).", "r²SCAN+rVV10 single point with band energies, 2 runs (10 atoms, 50 k-points): 21 s (bands at 29 k-points) and 22 s (bands at 41 k-points) on 4 vCPUs (Intel Xeon).", "r²SCAN+rVV10+SOC single point with band energies (10 atoms, 3×3×3 k-mesh, bands at 11 k-points): 11 s on 16 vCPUs (Intel Xeon).", "Together these used 14 vCPU-minutes."]}}